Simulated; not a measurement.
{"formula": "TiB2", "space_group": "P6/mmm", "property": "relaxed structure and ground state", "method": {"name": "PBE+D3", "program": "dft", "in_general": "The crystal is relaxed with density functional theory in a plane-wave PAW code, using PBE+D3, with spin. That is PBE, a GGA functional, with the D3(BJ) correction for dispersion forces. DFT starts from a learned potential's guess (PET-MAD or PET-OMat) where that lies near the starting structure, and from the starting structure too where the guess goes far. A few collinear magnetic orders are tried wherever a moment survives, and the relaxation keeps the starting symmetry unless such an order lowers it. All this is at 0 K, for perfectly ordered crystals, without zero-point energy, spin–orbit coupling or a Hubbard U."}, "structure": {"cell": {"a": 3.004, "c": 3.181}, "sites": [["Ti", "1a", 0, 0, 0], ["B", "2d", "1/3", "2/3", 0.5]], "relaxed_in": "PBE+D3", "starting_structure": "a measured one from the Crystallography Open Database", "before_relaxation": {"space_group": "P6/mmm", "cell": {"a": 3.029, "c": 3.228}, "sites": [["Ti", "1a", 0, 0, 0], ["B", "2d", "1/3", "2/3", 0.5]]}}, "values": {"volume_Å3_per_atom": 8.28, "density_g_per_cm3": 4.64, "formation_energy_eV_per_atom": -1.143, "band_gap_eV": 0.0, "magnetic_order": "none"}, "measured": ["Measured at an unlisted temperature: a = 3.029 Å and c = 3.228 Å (Möhr et al., Zeitschrift für anorganische und allgemeine Chemie, 1996; COD 2002799). The relaxed volume is 3.1% smaller."], "notes_on_the_results": {"notes": ["Relaxed TiB₂: space group P6/mmm, 3 atoms in the primitive cell, 8.28 Å³ per atom, 4.64 g/cm³", "Neighbours: Ti has 12 B at 2.35 Å and 8 Ti (6 at 3.00 and 2 at 3.18 Å). B has 3 B at 1.73 Å and 6 Ti at 2.35 Å.", "Formation energy: −1.143 eV per atom, from ω-Ti (space group P6/mmm; PBE+D3 puts this form 15 meV per atom lower than hcp Ti) and α-rhombohedral B (space group R-3m).", "Magnetism: no moments. No lower state came from starting with parallel spins.", "Band gap (PBE+D3): none, so it is a metal. Its electrons could fill whole bands, but these overlap the next by at least 0.87 eV. The density of states at the Fermi level, averaged over about 0.1 eV, is 0.13 per eV per atom."]}, "run_times": {"this_calculation": ["PBE+D3 single point, 4 runs (3 atoms): from 1 s (448 k-points, spin-polarised) to 3 s (1,584 k-points, spin-polarised, light settings) on 4 vCPUs, summing to 7 s.", "PBE+D3 relaxation, 2 runs (3 atoms): 5 s (12×12×12 k-mesh, 6 steps) and 10 s (10,164 k-points, 4 steps) on 4 vCPUs.", "PBE+D3 single point with band energies, 4 runs (3 atoms, 2,028 k-points): from 1 s (bands at 14 k-points) to 7 s (bands at 1,948 k-points) on 4 vCPUs, summing to 12 s.", "s-dftd3, D3 dispersion energies at several volumes (3 atoms): 1 s on 4 vCPUs (Intel Xeon).", "Together these used 2.3 vCPU-minutes."]}}